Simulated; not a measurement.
{"series": "Selective deposition: Mo(MeCp)(CO)₂(NO) [dicarbonyl(methylcyclopentadienyl)(nitrosyl)molybdenum] on each surface", "what_changes": "the surface", "about": "These values are gathered from the members' own records, and the series may have further members that aren't given here. A pair of members is compared in the methods that have both. The methods disagree on it if two put it in opposite orders, each by more than any stated margin, and it's otherwise too close to tell if one is within that margin. Signs are counted likewise. A percentage is null where the mean size is within the margin. Agreement between methods doesn't show that they're right.", "quantities": [{"quantity": "the whole molecule's adsorption energy, in eV", "methods_and_checks": ["Plane-wave PAW DFT on slabs in the DFT code. Learned potentials proposed the structures, r²SCAN+rVV10 converged them, and any other method is a single point on those. Energies have no zero-point terms. The fastest of the searched reactions is taken for each member, by transition-state theory at 250 °C and 10 Pa, so its sort can change along the series. No rate can exceed the gas's collisions with a site. A star marks what is bound to the surface, and an amorphous face is one small patch, whose sites may not be typical. A product can fall back until its by-product leaves, or until a further step uses it up, which is assumed to take a second. An H atom that splits off an arriving molecule on a metal is assumed not to return. This method's transition states missed our check against measurements: r²SCAN+rVV10 put 18 of 19, mostly of small molecules on silicon and metals, lower against the gas than experiments do, and was off by 0.38 eV on average (76% of their mean size, or 3.7 decades in a rate at 250 °C), and rev-vdW-DF2 by 0.30 eV (59%). A second check judged r²SCAN+rVV10's mean errors by pass marks that we fixed beforehand. Its measurements are mostly of small molecules, and its desorptions mostly of weakly bound ones, near 200 K. The 55 free-energy barriers to desorption from metals were 22% off, mostly too high, which passes, but is no better than guessing one value for all (rev-vdW-DF2 was 30% off, mostly too low, and misses). Without Au and Ag r²SCAN+rVV10's error is 32%, which would miss. The 31 on bare oxides and graphite were 18% off, which passes (rev-vdW-DF2 was 29% off, and misses). The 20 prefactors of desorption were 1.5 decades off, mostly too high, which only just passes, but is no better than guessing one value for all. The 16 free-energy barriers to a first reaction on metals were 26% off, mostly too low, which misses (rev-vdW-DF2 was 26% off, mostly too low, and misses). The 14 free-energy barriers to a layer's decomposition on metals were 51% off, mostly too high, which misses, and is no better than guessing one value for all (rev-vdW-DF2 was 50% off, and misses). The worst was four times too high, in a perfect layer that left its fragments no free site, and 3 more layers gave no value. The 10 chances that a precursor reacts at a collision were 4.2 decades off, too high in 8, which misses, and is no better than guessing one value for all (rev-vdW-DF2 was 4.0 decades off, too high in 8, and misses). About half of those references are our estimates from the dose that saturates a face, whereas the calculation is for its best site. The 12 chances that H₂ or CH₄ reacts at a collision with a metal were 1.6 decades off, too high in 12, which passes (rev-vdW-DF2 was 1.0 decades off, too high in 10, and passes). The 43 full layers' densities were 27% off, which misses. On metals the outcome was right for 42 of 43 molecules that react on heating, and 18 of 27 that leave whole, which misses. Another 5 of its slowest cases hadn't ended. No rate was checked for a precursor of Mo, Ru or Hf, on a native oxide, or for any precursor on a layer. These are calculated steps on ideal slabs, and no forecast of whether or where a film grows, even where the methods agree. A rule that we built on such steps called 22 of 50 published cases of selective deposition rightly (44%), where always saying “no selectivity” gets 25."], "members": [{"member": "AlN(0001), with NH₂ on three in four of the top Al atoms and NH₃ on the rest", "note": "D3's coefficients for Mo switch near these structures, by a step of about 0.12 eV for each such atom, so HSE06-D3(BJ)'s values are less sure.", "r²SCAN+rVV10": -0.7, "rev-vdW-DF2": -0.59, "optB88-vdW": -0.83, "HSE06-D3(BJ)": -0.74, "ωB97M-V": -0.76}, {"member": "Cu₂O(100) with 5.6 bridging OH per nm² (a model of copper's native oxide)", "note": "D3's coefficients for Mo switch near these structures, by a step of about 0.14 eV for each such atom, so HSE06-D3(BJ)'s values are less sure.", "r²SCAN+rVV10": -0.9, "rev-vdW-DF2": -0.72, "optB88-vdW": -0.94, "HSE06-D3(BJ)": -1.03}, {"member": "Si(100)-(2×1), with one H on each dimer atom", "note": "D3's coefficients for Mo switch near these structures, by a step of about 0.10 eV for each such atom, so HSE06-D3(BJ)'s values are less sure. Our H-terminated Si(100) is taken to keep all its H, but a dimer's loss of H₂ costs only 2.2 eV on average in r²SCAN+rVV10. So a hot face has some bare dimers, whose reactions are left out, and can outweigh those that are given.", "r²SCAN+rVV10": -0.57, "rev-vdW-DF2": -0.53, "optB88-vdW": -0.73, "HSE06-D3(BJ)": -0.7, "ωB97M-V": -0.71}, {"member": "TiN(111), with a full layer of O in the places of the next N, and H on one O in three", "note": "Our oxidised TiN ends in a closed, ordered layer, in which each O is bonded to three Ti, with no terminal OH or open Ti. In r²SCAN+rVV10 at 250 °C, eight inhibitors reacted 3 to 26 decades more slowly on it than on our amorphous TiO₂, so a real, disordered oxide on TiN may be far more reactive.", "r²SCAN+rVV10": -0.92, "rev-vdW-DF2": -0.8, "optB88-vdW": -1.03}, {"member": "amorphous Al₂O₃ with 7.2 OH per nm²", "r²SCAN+rVV10": -1.1, "rev-vdW-DF2": -0.94, "optB88-vdW": -1.22, "HSE06-D3(BJ)": -1.19, "ωB97M-V": -1.27}, {"member": "amorphous MoO₃ with 4.1 OH per nm² (a model of molybdenum's native oxide)", "note": "In r²SCAN+rVV10 both the bound molecule and the face have gained spin, so an electron has probably moved between them, and the binding includes that. D3's coefficients for Mo switch near these structures, by a step of about 0.18 eV for each such atom, so HSE06-D3(BJ)'s values are less sure.", "r²SCAN+rVV10": -1.24, "rev-vdW-DF2": -0.95, "optB88-vdW": -1.34, "HSE06-D3(BJ)": -1.23}, {"member": "amorphous SiO₂ with 4.1 OH per nm²", "note": "D3's coefficients for Mo switch near these structures, by a step of about 0.09 eV for each such atom, so HSE06-D3(BJ)'s values are less sure.", "r²SCAN+rVV10": -1.17, "rev-vdW-DF2": -1.04, "optB88-vdW": -1.4, "HSE06-D3(BJ)": -1.32, "ωB97M-V": -1.34}, {"member": "amorphous Si₃N₄ with 4.3 NH₂ and 4.3 NH per nm²", "note": "D3's coefficients for Mo switch near these structures, by a step of about 0.09 eV for each such atom, so HSE06-D3(BJ)'s values are less sure.", "r²SCAN+rVV10": -0.87, "rev-vdW-DF2": -0.76, "optB88-vdW": -1.0, "HSE06-D3(BJ)": -1.0, "ωB97M-V": -0.97}, {"member": "amorphous Ta₂O₅ with 4.7 OH per nm²", "note": "D3's coefficients for Mo switch near these structures, by a step of about 0.12 eV for each such atom, so HSE06-D3(BJ)'s values are less sure.", "r²SCAN+rVV10": -1.3, "rev-vdW-DF2": -1.1, "optB88-vdW": -1.43, "HSE06-D3(BJ)": -1.53, "ωB97M-V": -1.48}, {"member": "amorphous TiO₂ with 4.1 OH per nm²", "note": "D3's coefficients for Mo switch near these structures, by a step of about 0.08 eV for each such atom, so HSE06-D3(BJ)'s values are less sure.", "r²SCAN+rVV10": -1.01, "rev-vdW-DF2": -0.8, "optB88-vdW": -1.12, "HSE06-D3(BJ)": -1.21, "ωB97M-V": -1.14}, {"member": "amorphous WO₃ with 4.1 OH per nm² (a model of tungsten's native oxide)", "note": "D3's coefficients for W switch near these structures, by a step of about 0.13 eV for each such atom, so HSE06-D3(BJ)'s values are less sure.", "r²SCAN+rVV10": -0.87, "rev-vdW-DF2": -0.75, "optB88-vdW": -1.0, "HSE06-D3(BJ)": -0.75}, {"member": "bare C54-TiSi₂(001)", "note": "The bound molecule has a bond far longer than in the gas (N–O, by 26%), so it's only loosely called whole.", "r²SCAN+rVV10": -4.6, "rev-vdW-DF2": -4.21, "optB88-vdW": -4.21}, {"member": "bare Co(0001)", "r²SCAN+rVV10": -3.25, "rev-vdW-DF2": -3.07, "optB88-vdW": -2.96}, {"member": "bare Cu(111)", "r²SCAN+rVV10": -1.28, "rev-vdW-DF2": -0.74, "optB88-vdW": -0.8}, {"member": "bare Mo(110)", "note": "The bound molecule has a bond far longer than in the gas (N–O, by 24%), so it's only loosely called whole.", "r²SCAN+rVV10": -6.82, "rev-vdW-DF2": -6.15, "optB88-vdW": -5.97}, {"member": "bare Pt(111)", "r²SCAN+rVV10": -3.29, "rev-vdW-DF2": -2.71, "optB88-vdW": -2.74}, {"member": "bare Ru(0001)", "r²SCAN+rVV10": -5.0, "rev-vdW-DF2": -4.29, "optB88-vdW": -4.08}, {"member": "bare TiN(100)", "r²SCAN+rVV10": -2.95, "rev-vdW-DF2": -2.28, "optB88-vdW": -2.58}, {"member": "bare W(110)", "note": "The bound molecule has a bond far longer than in the gas (N–O, by 24%), so it's only loosely called whole.", "r²SCAN+rVV10": -7.07, "rev-vdW-DF2": -6.22, "optB88-vdW": -6.0}, {"member": "hydroxylated monoclinic ZrO₂(-111), with 4.5 bridging OH per nm²", "r²SCAN+rVV10": -1.08, "rev-vdW-DF2": -0.82, "optB88-vdW": -1.08, "HSE06-D3(BJ)": -1.22, "ωB97M-V": -1.18}, {"member": "methylated amorphous SiO₂ (a model of SiOCH), with 2.8 Si–CH₃ and 1.4 OH per nm²", "note": "D3's coefficients for Mo switch near these structures, by a step of about 0.08 eV for each such atom, so HSE06-D3(BJ)'s values are less sure.", "r²SCAN+rVV10": -0.83, "rev-vdW-DF2": -0.73, "optB88-vdW": -1.03, "HSE06-D3(BJ)": -0.92, "ωB97M-V": -0.93}, {"member": "wurtzite CoO(0001) with 5.7 bridging OH per nm² (a model of cobalt's native oxide)", "note": "D3's coefficients for Mo switch near these structures, by a step of about 0.12 eV for each such atom, so HSE06-D3(BJ)'s values are less sure. On the cobalt oxide, rev-vdW-DF2 and optB88-vdW nearly close the slab's gap (to 0.1 and 0.2 eV, against 0.9 in r²SCAN+rVV10 and 2.6 in HSE06-D3(BJ)), so their values there deserve less trust. For two layers' loss by heat they put the products 0.4 to 1.1 eV (18 to 36%) below r²SCAN+rVV10's, where HSE06-D3(BJ) put them 0.3 eV above.", "r²SCAN+rVV10": -0.89, "rev-vdW-DF2": -0.56, "optB88-vdW": -0.83, "HSE06-D3(BJ)": -0.83}, {"member": "β-Si₃N₄(0001) with 6.0 OH and 6.0 NH per nm²", "note": "D3's coefficients for Mo switch near these structures, by a step of about 0.09 eV for each such atom, so HSE06-D3(BJ)'s values are less sure.", "r²SCAN+rVV10": -0.82, "rev-vdW-DF2": -0.65, "optB88-vdW": -0.9, "HSE06-D3(BJ)": -0.82, "ωB97M-V": -0.89}]}, {"quantity": "the energy of the fastest reaction's top, from the reactants, in eV"}, {"quantity": "the fastest reaction's barrier from the bound molecule, in eV"}, {"quantity": "the fastest reaction's effective free-energy barrier G at 250 °C and 10 Pa, in eV, such that its rate for a site is (kT/h) exp(−G/kT)"}]}